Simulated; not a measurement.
{"formula": "Cu2GaBSe4", "space_group": "I-4", "property": "Raman spectrum", "method": {"name": "harmonic modes at Γ, from force constants, Born charges and Raman tensors by perturbation theory in r²SCAN, with Placzek's formula for a powder's areas at 532 nm and 300 K, off resonance", "program": "The DFT code, with our own scripts for the modes, their symmetries and their areas", "known_error": "In our tests on 40 insulators, half of 110 measured Raman lines were met within 1.4%, and nine in ten within 7%; the line of largest area was the one that is measured strongest in 8 of 10 crystals (whose spectra we took from memory), and no efficiency was set against a measured one."}, "notes": ["Strongest means of largest area. Widths aren't calculated, and a narrow line may stand taller.", "Only a few kinds of bond are examined in naming a mode's motion, so it may also stretch others.", "Copper's filled 3d levels lie too high in r²SCAN, which often makes the gap far too narrow, so the electrons' response may be several times too large.", "Stability away from Γ wasn't calculated.", "The remaining notes are on the crystal's structure and ground state.", "r²SCAN puts Cu's and Ag's filled d levels too high, so such a compound's gap is typically 0.6 to 1.1 eV too narrow, and can close."], "caution": "Some of these results are doubtful; see the notes after them.", "structure": {"cell": {"a": 5.434, "c": 10.452}, "sites": [["Cu", "2a", 0, 0, 0], ["Cu", "2c", 0, 0.5, 0.25], ["Ga", "2b", 0, 0, 0.5], ["B", "2d", 0, 0.5, 0.75], ["Se", "8g", 0.2204, 0.2728, 0.8635]], "relaxed_in": "r²SCAN", "starting_structure": "a calculated one, made by putting other elements into a structure from the Materials Project or the Crystallography Open Database and relaxing it with the learned potential PET-OMat"}, "values": {"lines_allowed_by_symmetry": 15, "strongest_line_cm-1": 198, "strongest_line_percent_of_area": 33, "strongest_line_efficiency_1e-9_per_cm_per_sr": 3700, "total_efficiency_1e-9_per_cm_per_sr": 11000, "lines": [{"frequency_cm-1": 68, "symmetry": "E", "area_percent_of_strongest": 22, "kinetic_energy_and_motion": "Cu 55%, Se 38%"}, {"frequency_cm-1": 101, "symmetry": "B", "area_percent_of_strongest": 2, "kinetic_energy_and_motion": "Cu 42%, Ga 30%, Se 28%"}, {"frequency_cm-1": 105, "symmetry": "B", "area_percent_of_strongest": 8, "kinetic_energy_and_motion": "Cu 81%, Se 16%"}, {"frequency_cm-1": 124, "symmetry": "E", "area_percent_of_strongest": 12, "kinetic_energy_and_motion": "Cu 39%, Se 34%, Ga 25%"}, {"frequency_cm-1": 167, "symmetry": "E", "area_percent_of_strongest": 49, "kinetic_energy_and_motion": "Cu 50%, Se 42%; stretches Cu–Se"}, {"frequency_cm-1": 193, "symmetry": "A", "area_percent_of_strongest": 43, "kinetic_energy_and_motion": "Se 100%; turns BSe₄ groups"}, {"frequency_cm-1": 198, "symmetry": "A", "area_percent_of_strongest": 100, "kinetic_energy_and_motion": "Se 100%; bends BSe₄ groups"}, {"frequency_cm-1": 201, "symmetry": "B", "area_percent_of_strongest": 9, "kinetic_energy_and_motion": "Se 52%, Cu 33%; stretches Cu–Se"}, {"frequency_cm-1": 206, "symmetry": "E", "area_percent_of_strongest": 11, "kinetic_energy_and_motion": "Se 65%, Cu 32%; stretches Cu–Se"}, {"frequency_cm-1": 206, "symmetry": "B", "area_percent_of_strongest": 8, "kinetic_energy_and_motion": "Se 76%, Cu 17%; bends BSe₄ groups"}, {"frequency_cm-1": 230, "symmetry": "A", "area_percent_of_strongest": 9, "kinetic_energy_and_motion": "Se 100%; stretches B–Se symmetrically"}, {"frequency_cm-1": 251, "symmetry": "E", "area_percent_of_strongest": 6, "kinetic_energy_and_motion": "Se 56%, Ga 44%; stretches Ga–Se"}, {"frequency_cm-1": 264, "symmetry": "B", "area_percent_of_strongest": 9, "kinetic_energy_and_motion": "Se 63%, Ga 35%; bends BSe₄ groups"}, {"frequency_cm-1": 529, "symmetry": "B", "area_percent_of_strongest": 8, "kinetic_energy_and_motion": "B 95%; stretches B–Se antisymmetrically"}, {"frequency_cm-1": 532, "symmetry": "E", "area_percent_of_strongest": 8, "kinetic_energy_and_motion": "B 94%; stretches B–Se antisymmetrically"}], "optical_modes_by_where_symmetry_allows_them": {"Raman": "3A", "Raman and infrared": "6B + 6E"}, "mean_electronic_permittivity": 9.01}, "ground_state": {"method": "r²SCAN", "program": "dft", "energy_above_hull_meV_per_atom": 36, "magnetic_order": "none"}, "notes_on_the_results": {"notes": ["In the vibration at 198 cm⁻¹, with the largest move of an atom taken as 0.1 Å, the first-order changes of length include +0.03 Å for B–Se (2.09 Å long), −0.09 to −0.02 Å for Cu–Se (2.38 to 2.43 Å long, and changing most at 2.43) and +0.06 Å for Ga–Se (2.42 Å long).", "With a least direct gap of only 1.29 eV in r²SCAN, the Raman strengths are rough, and in our test a gap of 1.2 eV gave ZnO the wrong strongest line. They grow fast as a gap narrows, so any error in the gap shows in them, and a laser of 2.33 eV that is near the real gap, or above it, gives other strengths, by resonance.", "Polar modes are given at their transverse frequencies, with only the Raman area that is scattered within about 15 cm⁻¹ of those. Their longitudinal and oblique waves scatter at other frequencies, up to 543 cm⁻¹, and are left out of the lines, the total and the shares."]}, "run_times": {"this_property": ["r²SCAN DFPT Γ-point phonons, permittivity and Born charges with their ground state (8 atoms, 128 k-points, 432-point k-mesh for the density and further k-points of its own for the field's response): 71 s on 16 vCPUs (AMD EPYC).", "r²SCAN DFPT Raman tensors and χ⁽²⁾ with their ground state (8 atoms, 5×5×5 k-mesh, 9×9×9 k-mesh for the density and further k-points of its own for the field's response): 5.9 min on 16 vCPUs (AMD EPYC).", "Together these used 1.9 vCPU-hours."]}}